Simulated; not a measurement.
{"formula": "Rb2Li2PuO6", "space_group": "R-3m", "property": "magnetic ground state among collinear orders", "method": {"name": "r²SCAN", "program": "dft", "known_error": "On compounds of Ce, Yb and the actinides in our tests, it told rightly whether a magnet has a net moment or is an antiferromagnet in 29 of 41, and gave moments to 30 of 43 that have no magnetic order."}, "notes": ["The moments are spins alone, and a site's is that within a sphere whose radius is about 0.4 of its atom's shortest bond.", "The values with spin–orbit coupling rest on a further run, with no atom moved and the spins started along c. All the others leave it out.", "The ground state's two gaps alone don't show whether spin–orbit coupling has inverted the bands.", "With spin–orbit coupling a gap in r²SCAN is usually too narrow, unless the bands are inverted, so it needn't be nearer the real one than the gap without."], "caution": "Some of these results are doubtful; see the notes after them.", "structure": {"cell": {"a": 5.913, "c": 17.158}, "sites": [["Rb", "6c", 0, 0, 0.2191], ["Li", "6c", 0, 0, 0.4045], ["Pu", "3a", 0, 0, 0], ["O", "18h", 0.1532, 0.8468, 0.0684]], "relaxed_in": "r²SCAN", "starting_structure": "a calculated one from the Alexandria database"}, "values": {"magnetic_order": "ferrimagnetic", "kind_of_order_is_decided_in_this_method": true, "net_moment_μB_per_formula_unit": 0.0, "site_moments_μB": {"Pu": 0.06}, "with_spin_orbit": {"sizes_of_spin_moments_μB": {"Pu": 0.21}, "net_spin_moment_μB_per_formula_unit": 0.13}, "without_it_on_the_same_k_points": {"sizes_of_spin_moments_μB": {"Pu": 0.06}, "net_spin_moment_μB_per_formula_unit": 0.0}, "list_of_orders": [{"order": "weak moments", "energy_meV_per_magnetic_atom": 0}, {"order": "no moments", "energy_meV_per_magnetic_atom": 7.8}]}, "ground_state": {"method": "r²SCAN", "program": "dft", "energy_above_hull_meV_per_atom": 110}, "notes_on_the_results": {"notes": ["By their coarse meshes of k-points, the list's energies can be several meV off.", "The sites' moments are cancelled by an opposed spin that is spread over the other atoms and between them.", "This is the lowest state found from two collinear starts. The list's distances and energies, per Pu, are from rougher runs with fewer k-points, on the structure relaxed from parallel spins. With the two compared states relaxed and with the full k-points, the best other state whose large spins aren't parallel, which has no moments, lies 4.8 meV per Pu higher.", "Where a spin is spread over several atoms, as here, the gap in r²SCAN was typically about half of HSE06's in our tests."]}}